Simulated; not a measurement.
{"formula": "TlCo2S2", "space_group": "I4/mmm", "property": "band gap", "method": {"name": "HSE06, without phonons or spin–orbit coupling", "program": "dft", "known_error": "In our tests HSE06 left no gap in two magnets that are measured to have one of about 1 eV or more."}, "notes": ["The calculation keeps the crystal's symmetry, so it could miss a gap that needs orbitals or charges to order, or atoms to pair.", "The remaining notes are on the crystal's structure and ground state.", "r²SCAN can give a metal moments that are too large, or that the real one lacks, and can choose the wrong order.", "r²SCAN puts the magnetic metals Cr, Fe and Co too low in energy beside many of their compounds, so this crystal's energy above the hull may be too high."], "caution": "The crystal's structure or ground state is in some doubt; see the notes after the results.", "values": {"band_gap_eV": 0.0}, "structure": {"cell": {"a": 3.656, "c": 14.092}, "sites": [["Tl", "2a", 0, 0, 0], ["Co", "4d", 0, 0.5, 0.25], ["S", "4e", 0, 0, 0.3514]], "relaxed_in": "r²SCAN", "starting_structure": "a measured one from the Crystallography Open Database"}, "ground_state": {"method": "r²SCAN", "program": "dft", "energy_above_hull_meV_per_atom": 54, "band_gap_eV": 0.0, "band_gap_with_spin_orbit_eV": 0.0, "magnetic_order": "antiferromagnetic"}, "notes_on_the_results": {"notes": ["The remaining notes are on the crystal's structure and ground state.", "Its cell's c ends 9% longer than in the measured structure from which it began, which is beyond the usual error."]}, "run_times": {"this_property": ["HSE06 single point with band energies, 2 runs (10 atoms, 98 k-points, bands at 9 k-points, spin-polarised): 6.0 to 7.1 min each on 16 vCPUs (AMD EPYC).", "PBEsol+U single point, 2 runs (10 atoms, 16 k-points, spin-polarised): 5 to 6 s each on 4 vCPUs (AMD EPYC).", "PBEsol+U search for the lowest filling of the orbitals (10 atoms, 16 k-points, spin-polarised, light settings): 31 s on 4 vCPUs (AMD EPYC).", "Together these used 3.5 vCPU-hours."]}}